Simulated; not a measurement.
{"molecule": "AlCl(NiPr2)", "what": "The cross section and rate for the ionisation of chloro(diisopropylamido)aluminium by electrons, with its polarisability, in the gas", "formula": "C6H14AlClN", "ligands": {"NiPr2": "diisopropylamido"}, "about": "Each species is calculated as one molecule in vacuum, in its lowest form found. Molecules are chosen to fill series, and some have never been made.", "series": ["The ions of MCl(NiPr2), in the gas", "The ions of Al(NiPr2)X, in the gas", "The ions of AlClX, in the gas"], "method": {"structure": "The lowest form found of the neutral, a doublet, from starts that the learned potential OrbMol-v2 proposed. It was relaxed in ωB97X-D3(BJ), in PySCF.", "cross_section": "The binary-encounter-Bethe (BEB) model of Kim and Rudd (Phys. Rev. A 50, 3954), a formula with no fitted constant, on the binding and kinetic energies of Hartree–Fock orbitals from PySCF 2.15.1. Those are in def2-TZVP. The level with the largest share (96%) of the orbital that ωB97X-D3(BJ)'s ion lacks is moved to ωB97M-V's vertical ionisation energy, as is any that lies above that, and the others keep Hartree–Fock's energies, which are often too deep. The rates depend strongly on those levels, so they're rougher than the peak. It's the total over all the ions that a collision gives, but leaves out excitation followed by autoionisation. Orbitals of like energies are listed together. Atoms beyond Ne have that basis uncontracted, and SBKJC core potentials, after Huo and Kim (Chem. Phys. Lett. 319, 576). Ionisation from those cores is left out.", "on_G₀W₀'s_levels": "The same sum, on ωB97X-D3(BJ)'s orbitals in that basis, with their binding energies from PySCF's G₀W₀ (density-fitted, by analytic continuation), and with no level moved. Each estimates a band of the photoelectron spectrum, without spin–orbit coupling, though beyond about 20 eV a real band often breaks up into satellites. Levels that DFT puts deeper than 40 eV only keep DFT's energies, and are marked so. A level's make-up is Löwdin's, in the free atoms' orbitals. Each spin has levels of its own, which only roughly stand for the ion's multiplets.", "dipole_and_polarisability": "ωB97M-V without its VV10 term, in PySCF, with all electrons in x2c-TZVPPall and diffuse functions. The polarisability is the electronic part alone, from the dipole in small static fields."}, "checks_against_measurements": ["On 13 measured peak cross sections of main-group molecules (etchants, CO2 and halides of Si, Ga, Ge and Sn), BEB on Hartree–Fock's levels is off by a mean of 1.54 Å² (20.6%), and it misses the limits that were set beforehand (20% in values, 50% in their differences, and 85% of those with the right sign). Its mean signed error is -9.8%, and its largest is 3.71 Å². Its differences between related molecules are 38% off, and 10 of the 11 that are clearly not zero have the right sign. On those 13, BEB on G₀W₀'s levels is off by 22.7%, and misses the limits too. On 7 more (alcohols, oxides of nitrogen and C2H2), which are too few to judge, the two are off by 12.5% and 20.6%, or 16.1% and 19.5% with a rough value for SiMe4.", "The rates, and the cross sections away from the peak, aren't checked.", "On 240 measured photoelectron bands up to 20 eV, of 50 small closed-shell molecules with no metal (matched in order), G₀W₀ is off by a mean of 0.24 eV (1.6%) and at most 1.0 eV, which passes the limit of 3% that was set beforehand. On 58 measured first bands of closed shells, many with heavy atoms, G₀W₀ is off by a mean of 0.15 eV (1.3%) and at most 0.5 eV, which passes the limit of 3% that was set beforehand. Radicals' aren't checked.", "On 16 measured polarisabilities (of hydrides, halides, three metallocenes and OsO4), ωB97M-V is off by a mean of 0.31 Å³ (3.6%), which passes the limit of 6% that was set beforehand, as do its trends. It had no case like this one, so this counts as unchecked."], "vertical_ionisation_energy_eV": {"ωB97M-V": 7.67, "PBE0-D3(BJ)": 7.83, "r²SCAN-D4": 7.84, "B2GP-PLYP-D3(BJ)": 7.73, "CCSD(T)": 7.77}, "Hartree–Fock_orbitals_[binding_eV,kinetic_eV,electrons]": [[8.6, 14.8, 1, "moved to the ionisation energy"], [9.6, 42.6, 2], [11.9, 32.1, 2], [12.4, 22.3, 2], [12.5, 29.2, 2], [12.9, 32.7, 4], [13.6, 31.6, 4], [14.1, 27.6, 2], [14.6, 26.9, 5], [15.0, 23.3, 1], [15.2, 28.0, 2], [15.9, 26.7, 3], [16.1, 28.0, 3], [17.1, 28.8, 2], [18.1, 27.4, 2], [20.5, 35.0, 2], [22.2, 34.8, 2], [25.3, 34.9, 4], [26.7, 40.2, 2], [28.8, 27.4, 1], [28.8, 35.0, 1], [28.9, 23.0, 1], [29.1, 15.5, 1], [32.5, 43.3, 2], [305.6, 435.9, 12], [422.6, 601.9, 2]], "BEB_cross_section_Å²": {"8 eV": 0.0631, "10 eV": 0.505, "12 eV": 1.1, "15 eV": 3.12, "20 eV": 8.44, "30 eV": 16.1, "50 eV": 22.4, "70 eV": 23.7, "100 eV": 22.9, "200 eV": 18.0, "500 eV": 10.4, "1000 eV": 6.29}, "its_peak": {"eV": 72, "Å²": 23.7}, "BEB_rate_coefficient_for_Maxwellian_electrons_m³_per_s": {"kT = 2 eV": {"value": 7.4e-16, "with_the_methods'_highest_and_lowest_ionisation_energies": [6.9e-16, 7.4e-16]}, "kT = 3 eV": {"value": 5.1e-15, "with_the_methods'_highest_and_lowest_ionisation_energies": [4.9e-15, 5.1e-15]}, "kT = 5 eV": {"value": 3.1e-14, "with_the_methods'_highest_and_lowest_ionisation_energies": [3.1e-14, 3.1e-14]}, "kT = 10 eV": {"value": 1.6e-13, "with_the_methods'_highest_and_lowest_ionisation_energies": [1.6e-13, 1.6e-13]}}, "on_G₀W₀'s_levels": {"G₀W₀_levels_[binding_eV,kinetic_eV,electrons,make-up]": [[8.2, 16.1, 1, "40% Al 3s, 36% Al 3p"], [8.6, 43.3, 2, "67% N 2p"], [11.1, 32.9, 2, "30% C 2p, 29% Cl 3p"], [11.7, 29.7, 2, "41% Cl 3p, 28% C 2p"], [11.8, 22.5, 2, "90% Cl 3p"], [12.1, 30.4, 1, "35% Cl 3p, 33% C 2p"], [12.1, 33.7, 3, "62% C 2p, 25% H 1s"], [12.7, 32.5, 4, "53% C 2p, 30% H 1s"], [13.2, 28.7, 2, "36% C 2p, 26% Cl 3p"], [13.7, 27.7, 4, "60% C 2p, 37% H 1s"], [14.0, 24.3, 2, "36% Cl 3p, 26% C 2p"], [14.3, 28.7, 2, "69% C 2p, 27% H 1s"], [14.8, 27.9, 5, "57% C 2p, 23% H 1s"], [15.0, 27.2, 1, "61% C 2p, 27% H 1s"], [15.7, 29.5, 2, "60% C 2p"], [16.6, 28.5, 2, "57% C 2p"], [18.3, 35.2, 2, "32% C 2p, 26% H 1s"], [19.9, 35.5, 2, "29% C 2s, 28% H 1s"], [22.4, 35.7, 4, "48% C 2s, 33% H 1s"], [23.2, 41.3, 2, "37% C 2s, 22% H 1s"], [24.5, 17.5, 1, "72% Cl 3s"], [24.6, 15.5, 1, "80% Cl 3s"], [24.9, 34.9, 2, "55% C 2s"], [27.5, 43.7, 2, "35% N 2s, 34% C 2s"], [279.7, 435.5, 12, "99% C 1s", "DFT's"], [391.6, 601.4, 2, "100% N 1s", "DFT's"]], "BEB_cross_section_Å²": {"10 eV": 0.523, "12 eV": 1.27, "15 eV": 4.16, "20 eV": 10.4, "30 eV": 19.0, "50 eV": 25.6, "70 eV": 26.7, "100 eV": 25.6, "200 eV": 19.9, "500 eV": 11.5, "1000 eV": 6.89}, "its_peak": {"eV": 70, "Å²": 26.7}, "BEB_rate_coefficient_for_Maxwellian_electrons_m³_per_s": {"kT = 2 eV": 8.4e-16, "kT = 3 eV": 6.1e-15, "kT = 5 eV": 3.8e-14, "kT = 10 eV": 1.9e-13}, "agreement": "Its first level, at 8.16 eV, is 7% above ωB97M-V's vertical ionisation energy. Its peak is 13% above that on Hartree–Fock's levels, and its rate at kT = 3 eV is 21% above theirs."}, "in_ωB97M-V": {"dipole_moment_D": 2.55, "mean_polarisability_Å³": 19.3}, "atoms_in_ωB97X-D3(BJ)_Å": "Al 0.000 0.000 0.000; Cl -0.631 1.415 -1.450; C -1.672 2.122 2.114; C -2.009 0.632 2.005; C -3.225 0.389 1.107; N -0.844 -0.154 1.559; C -0.342 -1.163 2.512; C 0.190 -0.534 3.804; C -1.368 -2.265 2.792; H -2.530 2.695 2.501; H -0.817 2.275 2.790; H -1.409 2.535 1.127; H -2.276 0.284 3.016; H -3.026 0.731 0.079; H -4.107 0.936 1.479; H -3.470 -0.684 1.071; H 0.520 -1.648 2.015; H 0.965 0.214 3.579; H -0.612 -0.034 4.371; H 0.628 -1.303 4.460; H -1.691 -2.740 1.853; H -0.936 -3.042 3.444; H -2.262 -1.868 3.299", "run_times": ["ωB97X-D3(BJ) relaxations of a neutral species, with its vibrations, and its single points in four functionals and with spin–orbit coupling, and its ions at that structure, its Hartree–Fock orbitals and its dipole in small fields, in PySCF (23 atoms): 1,655 s on 8 vCPUs (AMD EPYC).", "ωB97X-D3(BJ) single points of a neutral and its cation, with the neutral's Hartree–Fock orbitals and G0W0 levels, in PySCF (23 atoms): 378 s on 8 vCPUs (Intel Xeon)."]}